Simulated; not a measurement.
{"formula": "Sn4SbTe2S", "space_group": "P2/m", "property": "Mössbauer parameters", "of": {"nucleus": "121Sb"}, "method": {"name": "r²SCAN+rVV10", "program": "dft", "known_error": "In our tests its isomer shifts missed 16 measured ones by 0.5 mm/s on average, and its quadrupole couplings missed 83 measured ones of various elements, three of them Sb's, by 10% in the median."}, "notes": ["The parameters are for atoms at rest. Velocities are for the γ ray of 37.13 keV. The coupling is eQVzz, for the ground level's tabulated quadrupole moment Q of −543 mb (Stone, IAEA, INDC(NDS)-0833, 2021).", "The isomer shift is against InSb, from the density at the nucleus by a straight line that is fitted to the measured shifts of 16 sites. In our tests that line put InSb itself at +0.47 mm/s, and not at zero. How well it ranks similar crystals hasn't been tested.", "Spin–orbit coupling is left out, which can move the gradients at and beside Sn, Sb and Te. In our tests it moved some heavy elements' by next to nothing, and Bi's in Bi₂Se₃ by over half."], "caution": "Some of these results are doubtful; see the notes after them.", "values": {"sites": {"Sb": {"isomer_shift_mm_per_s": -0.58, "quadrupole_coupling_mm_per_s": -2.03, "Vzz_1e21_V_per_m2": 4.63, "asymmetry": 0.43, "Vzz_axis": "at 52° to its shortest bond (to Sn)"}}}, "structure": {"cell": {"a": 7.465, "b": 4.309, "c": 7.567, "beta": 109.56}, "sites": [["Sn", "2m", 0.2651, 0, 0.7713], ["Sn", "2n", 0.2502, 0.5, 0.2337], ["Sb", "1a", 0, 0, 0], ["Te", "1f", 0, 0.5, 0.5], ["Te", "1g", 0.5, 0, 0.5], ["S", "1e", 0.5, 0.5, 0]], "relaxed_in": "r²SCAN+rVV10", "starting_structure": "a calculated one from the Alexandria database"}, "ground_state": {"method": "r²SCAN+rVV10", "program": "dft", "energy_above_hull_meV_per_atom": 68, "magnetic_order": "none"}, "notes_on_the_results": {"notes": ["At Sb, a coarser mesh of k-points changes the quadrupole coupling by 0.16 mm/s.", "By Löwdin's projections, Sb's valence shell holds 1.61 s and 3.46 p electrons, of which the p orbital along the axis of Vzz holds 1.13 electrons, and the two across it 1.17 each on average. These counts move charge from anions to cations, so they compare only between sites with like neighbours, and to about 0.03 electron. In our tests an imbalance of under 0.2 electron followed the gradient poorly. In a few test crystals an s electron was worth about −19 mm/s of shift, and a p electron +1."]}, "run_times": {"this_property": ["r²SCAN+rVV10 single point with electric field gradients, 2 runs (8 atoms): 18 s (864 k-points) and 30 s (1,760 k-points) on 16 vCPUs (AMD EPYC).", "r²SCAN+rVV10 single point (8 atoms, 384 k-points): 21 s on 16 vCPUs (AMD EPYC).", "Together these used 18 vCPU-minutes."]}}